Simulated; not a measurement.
{"material": "amorphous SiO₂/largely crystalline HfO₂ with an oxide layer of 75% Ti and 25% Te", "family": "dipole layers between amorphous silica and largely crystalline hafnia", "design": {"dopant": "Ti", "codopant": "Te", "share": 25}, "added_cations_1e14_per_cm2": {"Te": 1.81, "Ti": 5.44}, "method": "Learned potentials made this structure. NEP89 quenched the two films, and PET-MAD relaxed them, and then, with every mass set to 25 u, melted the middle of the stack at 5000 K, held it at 3200 K for 4.5 ps, cooled it to 1400 K in 9 ps and then to 100 K, and relaxed it. r²SCAN at 500 eV (PAW, Γ point, dipole correction) then relaxed it for up to 12 steps, towards 0.12 eV/Å. Atoms tagged 0 stayed where the potentials put them, and those tagged 2 moved as one body. The undoped stacks' and crystalline oxides' values were calculated beforehand in the DFT code, with the same PAW files. A threshold shift is the vacuum step of a blank, which is the same stack with a layer of HfO₂, less this stack's.", "check_against_measurements": "This method missed its check: for six elements, differences between mean shifts were 0.32 V off, where 0.25 was allowed and predicting no change gives 0.44. That supports a large change's direction, and not its size. The other quantities are unchecked. No measured shift was compared for Te. Measured with Ti alone, in other stacks: about +0.25 V for 1 nm of its oxide (Maeng et al., Applied Physics Letters 96, 082905, 2010).", "limits": "There is no silicon channel, gate metal or fixed charge, and the layer was put at the interface by hand. The potentials have no explicit long-range electrostatics. PET-MAD's energies favour large dipoles more than r²SCAN's do, so it probably exaggerates differences between layers. The slab's free faces can set its gap. The melt's height is fixed by an assumed volume for each oxide, which the added thickness mostly repeats.", "note": "This is one small glass. Its step scatters from glass to glass by 0.6 to 1.2 V, depending on the layer, so only the mean of many is a prediction. A state's shares are as the DFT code divides it among the atoms, and another division would give other shares.", "zero_of_the_shifts": "The blank only adds HfO₂ to HfO₂, which should shift nothing, yet its vacuum step lies 0.26 ± 0.05 V from that of the stack with no layer, for an unknown cause. So the zero of these shifts is unsure by about that much, and those from the blank were mostly more negative than the measured ones.", "threshold_shift_of_all_cells_V": {"mean": -0.373, "standard_error": 0.063, "cells": 126, "mean_from_the_stack_with_no_layer": -0.104}, "r2SCAN": {"vacuum_step_hafnia_less_silica_eV": -0.784, "slab_gap_eV": 2.997, "highest_filled_state_shares": {"O": 0.95, "Si": 0.0, "Hf": 0.05, "Ti": 0.0, "Te": 0.0}, "lowest_empty_state_shares": {"O": 0.2, "Si": 0.01, "Hf": 0.01, "Ti": 0.73, "Te": 0.04}, "threshold_shift_V": -0.361, "largest_force_left_eV_per_angstrom": 0.094, "dopants": {"Te": {"effective_coordination_number": 2.93, "oxygen_bond_angstrom": 1.881, "share_of_its_oxygens_on_Si": 0.0, "share_of_its_oxygens_on_Hf": 0.83}, "Ti": {"effective_coordination_number": 4.31, "oxygen_bond_angstrom": 1.857, "share_of_its_oxygens_on_Si": 0.27, "share_of_its_oxygens_on_Hf": 0.65}}, "Si_O_Si_bridges": 44, "oxygens_on_one_Si": 8, "O_O_bonds": 0}, "structure_from_the_learned_potentials": {"cell_angstrom": [10.5, 10.5, 29.0], "elements": "O O O O O O O O O Si O O Si Si O Si Si Si O O O O O O O Si O O O O O Si O O O O O O O O O O Si Si Si O Si O O O Si O O O Si Si O O Si Si Si O Si O Si Si O O Si O Si Si O Hf O O Hf Hf Hf O O Hf Hf O O O O Hf O O O O Hf Hf Hf Hf Hf O O O O Hf Hf O O O Hf O Hf O O O Hf Hf O O Hf O O Hf O Hf O O O Hf Hf O O O O O O Hf O O O O O O O O O O O Ti O Ti Te O O O O O O O O O O Ti O O Ti Ti O Ti O Te", "tags": "011011101101010001010010001001110010000111001101111111010001000001001111211122121221111211221111112221122222122211212222221212211111221222121111111111111111111111111111", "positions_angstrom": [[2.528, 2.356, 7.701], [2.634, 8.193, 11.056], [9.24, 0.575, 10.367], [9.384, 2.866, 5.428], [9.238, 1.437, 15.05], [1.203, 5.766, 14.771], [9.204, 9.919, 12.894], [5.701, 1.542, 8.087], [4.379, 1.71, 10.334], [2.382, 8.627, 9.487], [9.777, 0.232, 5.698], [0.739, 4.297, 11.528], [1.121, 2.605, 8.475], [8.311, 1.761, 10.982], [4.651, 5.591, 5.159], [5.046, 5.304, 8.313], [5.757, 1.38, 6.474], [9.98, 9.784, 9.678], [10.267, 6.33, 7.514], [0.349, 1.882, 12.447], [6.161, 8.542, 7.816], [0.676, 4.146, 8.319], [4.849, 8.441, 12.687], [8.3, 8.687, 6.147], [2.06, 7.514, 8.299], [2.782, 2.344, 6.083], [3.356, 0.01, 12.206], [6.246, 7.569, 5.373], [6.214, 5.723, 7.281], [9.518, 8.542, 10.649], [1.132, 9.698, 9.565], [9.664, 4.566, 11.121], [2.756, 3.814, 5.395], [6.211, 10.37, 5.999], [6.93, 1.961, 10.218], [10.495, 1.789, 7.634], [9.468, 9.701, 8.153], [2.093, 6.323, 5.99], [4.251, 1.66, 5.861], [3.895, 9.125, 9.06], [1.306, 2.186, 10.007], [6.124, 8.333, 10.45], [6.706, 8.83, 6.319], [8.045, 3.649, 6.015], [3.288, 8.871, 12.412], [6.874, 3.868, 13.654], [3.29, 5.213, 5.977], [7.637, 7.96, 12.549], [2.809, 2.625, 12.142], [4.768, 6.631, 9.178], [3.969, 1.501, 11.893], [5.442, 3.977, 9.202], [7.898, 1.674, 12.584], [8.853, 5.24, 12.313], [1.117, 7.121, 7.028], [6.653, 2.261, 13.523], [1.428, 1.684, 5.434], [7.371, 4.934, 5.187], [9.78, 4.975, 8.28], [1.326, 2.761, 11.52], [6.162, 5.963, 5.676], [6.855, 2.518, 6.038], [9.676, 9.382, 6.582], [8.59, 4.231, 7.455], [10.389, 1.69, 6.002], [5.241, 8.192, 9.092], [3.717, 4.89, 7.508], [0.492, 8.458, 6.337], [6.11, 7.717, 11.957], [9.422, 5.438, 9.782], [5.575, 2.36, 9.454], [9.151, 8.47, 12.231], [3.624, 9.229, 23.841], [1.836, 1.998, 19.712], [7.133, 5.924, 20.235], [4.605, 6.042, 17.809], [1.874, 2.828, 23.411], [1.875, 8.077, 23.409], [0.211, 4.694, 18.3], [7.126, 6.788, 23.778], [4.937, 8.799, 16.945], [3.624, 5.413, 22.31], [5.375, 8.076, 23.41], [5.223, 8.775, 19.447], [10.253, 7.586, 13.053], [7.293, 2.754, 20.047], [5.252, 1.858, 12.803], [0.128, 0.163, 22.31], [7.149, 0.123, 20.111], [9.151, 6.095, 17.933], [0.122, 3.978, 23.834], [5.373, 9.543, 22.021], [1.824, 0.738, 16.038], [5.534, 1.905, 19.751], [5.418, 6.818, 19.653], [0.562, 8.628, 17.883], [8.236, 7.262, 16.473], [0.916, 10.279, 14.468], [0.125, 6.789, 23.777], [3.626, 1.538, 23.783], [1.875, 4.292, 22.019], [5.092, 2.043, 16.43], [6.858, 9.532, 18.34], [8.877, 9.547, 22.017], [1.877, 1.566, 21.829], [8.878, 6.818, 21.823], [8.874, 2.826, 23.404], [0.126, 9.23, 23.835], [8.86, 1.598, 19.722], [7.122, 3.977, 23.83], [5.371, 1.564, 21.823], [7.126, 1.537, 23.774], [8.86, 7.054, 19.674], [3.625, 9.859, 18.4], [5.374, 6.815, 21.826], [0.2, 0.601, 20.193], [5.373, 2.827, 23.404], [8.874, 4.295, 22.016], [8.88, 1.567, 21.821], [0.124, 5.412, 22.309], [1.877, 6.814, 21.826], [7.125, 0.161, 22.308], [6.299, 6.767, 15.576], [3.625, 3.98, 23.837], [5.533, 3.214, 18.132], [7.124, 5.412, 22.309], [3.625, 0.162, 22.315], [0.064, 5.584, 20.176], [3.596, 0.433, 20.171], [6.511, 1.773, 15.062], [2.223, 9.296, 16.884], [3.778, 2.977, 19.845], [1.878, 9.541, 22.017], [8.876, 8.079, 23.406], [8.049, 0.995, 17.862], [3.624, 6.787, 23.781], [0.125, 1.538, 23.781], [5.372, 4.294, 22.015], [3.587, 5.845, 20.103], [7.125, 9.228, 23.834], [10.314, 2.93, 19.257], [6.968, 7.434, 18.243], [8.915, 8.801, 18.479], [5.362, 0.626, 18.015], [0.22, 8.003, 19.843], [0.87, 7.566, 14.444], [8.499, 6.083, 14.861], [10.153, 0.722, 13.644], [4.576, 7.13, 16.172], [1.37, 6.461, 18.049], [2.014, 3.825, 18.475], [2.436, 8.26, 13.67], [2.354, 1.069, 18.042], [6.036, 6.148, 12.329], [0.006, 0.042, 17.108], [7.734, 9.317, 16.264], [1.389, 2.607, 15.193], [10.069, 4.097, 16.486], [3.736, 0.858, 15.685], [3.871, 4.171, 18.223], [2.526, 8.424, 19.256], [3.805, 3.618, 16.503], [1.808, 6.867, 19.83], [8.852, 0.306, 16.427], [9.123, 3.112, 10.715], [7.458, 5.557, 13.437], [10.305, 7.912, 16.042], [0.23, 4.044, 14.769]]}, "structure_after_r2SCAN": {"cell_angstrom": [10.5, 10.5, 29.0], "elements": "O O O O O O O O O Si O O Si Si O Si Si Si O O O O O O O Si O O O O O Si O O O O O O O O O O Si Si Si O Si O O O Si O O O Si Si O O Si Si Si O Si O Si Si O O Si O Si Si O Hf O O Hf Hf Hf O O Hf Hf O O O O Hf O O O O Hf Hf Hf Hf Hf O O O O Hf Hf O O O Hf O Hf O O O Hf Hf O O Hf O O Hf O Hf O O O Hf Hf O O O O O O Hf O O O O O O O O O O O Ti O Ti Te O O O O O O O O O O Ti O O Ti Ti O Ti O Te", "tags": "011011101101010001010010001001110010000111001101111111010001000001001111211122121221111211221111112221122222122211212222221212211111221222121111111111111111111111111111", "positions_angstrom": [[2.528, 2.356, 7.701], [2.672, 8.234, 11.043], [9.29, 0.616, 10.338], [9.384, 2.866, 5.428], [9.377, 1.589, 14.952], [1.26, 5.75, 14.715], [9.261, 9.939, 12.884], [5.701, 1.542, 8.087], [4.401, 1.735, 10.323], [2.395, 8.64, 9.471], [9.777, 0.232, 5.698], [0.783, 4.384, 11.449], [1.121, 2.605, 8.475], [8.355, 1.81, 10.922], [4.651, 5.591, 5.159], [5.046, 5.304, 8.313], [5.757, 1.38, 6.474], [10.001, 9.806, 9.664], [10.267, 6.33, 7.514], [0.362, 2.027, 12.409], [6.161, 8.542, 7.816], [0.676, 4.146, 8.319], [4.874, 8.497, 12.694], [8.3, 8.687, 6.147], [2.06, 7.514, 8.299], [2.782, 2.344, 6.083], [3.381, 0.061, 12.189], [6.246, 7.569, 5.373], [6.214, 5.723, 7.281], [9.52, 8.573, 10.623], [1.15, 9.717, 9.546], [9.688, 4.612, 11.087], [2.756, 3.814, 5.395], [6.211, 10.37, 5.999], [6.965, 1.99, 10.175], [10.495, 1.789, 7.634], [9.468, 9.701, 8.153], [2.093, 6.323, 5.99], [4.251, 1.66, 5.861], [3.899, 9.135, 9.021], [1.346, 2.203, 10.002], [6.115, 8.36, 10.446], [6.706, 8.83, 6.319], [8.045, 3.649, 6.015], [3.316, 8.924, 12.397], [6.904, 3.92, 13.608], [3.29, 5.213, 5.977], [7.657, 8.015, 12.531], [2.85, 2.69, 12.121], [4.771, 6.634, 9.176], [3.997, 1.55, 11.882], [5.454, 3.988, 9.197], [7.953, 1.722, 12.52], [8.878, 5.261, 12.292], [1.117, 7.121, 7.028], [6.717, 2.312, 13.453], [1.428, 1.684, 5.434], [7.371, 4.934, 5.187], [9.78, 4.975, 8.28], [1.377, 2.852, 11.483], [6.162, 5.963, 5.676], [6.855, 2.518, 6.038], [9.676, 9.382, 6.582], [8.59, 4.231, 7.455], [10.389, 1.69, 6.002], [5.239, 8.196, 9.088], [3.717, 4.89, 7.508], [0.492, 8.458, 6.337], [6.126, 7.76, 11.959], [9.404, 5.486, 9.759], [5.593, 2.375, 9.442], [9.178, 8.499, 12.208], [3.799, 9.49, 23.725], [2.009, 2.218, 19.585], [7.303, 6.157, 20.12], [4.757, 6.228, 17.676], [2.05, 3.09, 23.294], [2.051, 8.339, 23.292], [0.38, 4.894, 18.181], [7.302, 7.049, 23.661], [5.078, 8.966, 16.845], [3.799, 5.675, 22.194], [5.55, 8.338, 23.293], [5.394, 8.98, 19.342], [10.28, 7.574, 12.971], [7.459, 2.97, 19.894], [5.299, 1.904, 12.769], [0.304, 0.425, 22.194], [7.323, 0.338, 19.994], [9.315, 6.278, 17.818], [0.298, 4.24, 23.718], [5.549, 9.805, 21.905], [1.974, 0.898, 15.916], [5.703, 2.116, 19.626], [5.583, 7.031, 19.538], [0.731, 8.777, 17.765], [8.348, 7.411, 16.375], [1.067, 10.469, 14.339], [0.301, 7.051, 23.661], [3.802, 1.8, 23.667], [2.051, 4.554, 21.903], [5.236, 2.176, 16.307], [7.022, 9.731, 18.239], [9.052, 9.809, 21.901], [2.052, 1.827, 21.713], [9.054, 7.08, 21.706], [9.05, 3.088, 23.287], [0.301, 9.492, 23.718], [9.037, 1.824, 19.61], [7.297, 4.238, 23.714], [5.547, 1.826, 21.707], [7.301, 1.799, 23.658], [9.042, 7.243, 19.566], [3.776, 10.062, 18.295], [5.55, 7.077, 21.709], [0.375, 0.83, 20.068], [5.548, 3.088, 23.288], [9.05, 4.557, 21.899], [9.056, 1.829, 21.705], [0.3, 5.674, 22.192], [2.053, 7.076, 21.709], [7.3, 0.422, 22.192], [6.405, 6.954, 15.439], [3.8, 4.241, 23.72], [5.699, 3.376, 17.976], [7.299, 5.674, 22.192], [3.8, 0.423, 22.198], [0.241, 5.81, 20.051], [3.77, 0.673, 20.044], [6.66, 1.799, 14.982], [2.389, 9.465, 16.78], [3.95, 3.215, 19.693], [2.053, 9.803, 21.901], [9.052, 8.341, 23.289], [8.226, 1.154, 17.76], [3.8, 7.049, 23.664], [0.301, 1.799, 23.664], [5.548, 4.555, 21.898], [3.745, 6.109, 20.006], [7.301, 9.49, 23.718], [10.495, 3.165, 19.186], [7.109, 7.624, 18.107], [9.08, 8.965, 18.338], [5.532, 0.798, 17.895], [0.389, 8.224, 19.728], [0.913, 7.528, 14.358], [8.59, 6.121, 14.831], [10.23, 0.79, 13.554], [4.696, 7.327, 16.059], [1.529, 6.681, 17.92], [2.181, 4.034, 18.318], [2.457, 8.306, 13.645], [2.516, 1.271, 17.912], [6.064, 6.195, 12.33], [0.176, 0.185, 16.975], [7.893, 9.468, 16.144], [1.526, 2.781, 15.151], [10.136, 4.138, 16.46], [3.888, 0.987, 15.57], [4.04, 4.342, 18.04], [2.676, 8.644, 19.154], [3.98, 3.774, 16.333], [1.982, 7.076, 19.729], [9.011, 0.448, 16.332], [9.166, 3.158, 10.641], [7.497, 5.614, 13.432], [10.433, 8.032, 15.899], [0.242, 4.077, 14.73]]}, "run_times": ["melt and quench of 2 cells with the learned potential PET-MAD, 64 runs (168 atoms): 2,744 to 5,994 s each on 4 vCPUs (AMD EPYC, Intel Xeon).", "r²SCAN relaxation, 128 runs (168 atoms): 97 to 1,153 s each on 16 vCPUs (AMD EPYC, Intel Xeon).", "HSE06 single point, 4 runs (168 atoms): 422 to 689 s each on 16 vCPUs (AMD EPYC, Intel Xeon)."]}